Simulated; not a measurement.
{"formula": "Nb3Sb2Te5", "space_group": "I-43m", "property": "point defect", "of": {"defect": "Se on Te's site", "site": ["Te", "8c", 0.3368, 0.3368, 0.3368]}, "method": {"name": "HSE06 supercell at one k-point, with the atoms held where r²SCAN left them after a search in PBEsol, and corrected for its size", "program": "VASP 6.6.1, with our DFT code for the band gap and the permittivities, and pydefect 0.10.1 for the correction", "known_error": "This sort of defect wasn't checked systematically, but donors' levels deeper than 0.1 eV were 0.3 eV from measured ones on average, and anion vacancies' 0.5 eV."}, "notes": ["An electron that might trap itself beside it wasn't sought. Only the nearest neighbours are listed, so longer bonds may be left out."], "caution": "The crystal's structure or ground state is in some doubt; see the notes after the results.", "values": {"host_band_gap_eV": 1.25, "stable_charges": [0], "transition_levels": []}, "structure": {"cell": {"a": 9.892}, "sites": [["Nb", "12e", 0.3429, 0, 0], ["Sb", "8c", 0.1659, 0.1659, 0.1659], ["Te", "8c", 0.3368, 0.3368, 0.3368], ["Te", "12d", 0.25, 0.5, 0]], "relaxed_in": "r²SCAN", "starting_structure": "a calculated one from the Materials Project"}, "ground_state": {"method": "r²SCAN", "program": "our DFT code", "energy_above_hull_meV_per_atom": 6, "magnetic_order": "none"}, "notes_on_the_results": {"notes": ["Charges from +2 to −2 were calculated, in a supercell of 60 atoms whose images lie 9.9 Å apart. There, at one mean-value k-point, away from Γ, VASP relaxed 14 defect structures with PBEsol, and then, with r²SCAN, the best at each charge that the defect held. A relaxation stops, often at its first step in the second functional, once it is predicted to gain under 4 meV more in the first or 8 meV in the second, and that gain is counted. One that runs out of steps may have up to 50 meV left. The size correction (after Kumagai and Oba) uses a static permittivity of 24. Of two sites it is on the one that is lowest at a charge of 0, by 0.04 eV in PBEsol. Its other charges were started only there, and on another site its levels may differ.", "VASP then ran HSE06 on two of the defect's structures and on the perfect cell, with the atoms held. Those are the states that were stable in r²SCAN or might become so, and the hybrid hasn't tested any other charge. The valence-band top is the perfect cell's highest level, moved by r²SCAN's step from its k-point to the true top, and the gap of 1.2 eV is HSE06's by our DFT code. These values leave out spin–orbit coupling, which narrows the ground state's gap by 0.08 eV.", "The defect is neutral at every Fermi level, with no level found in the gap. No positive state was found to be stable in the gap. No negative state was found to be stable in the gap (though the crossing (0/−2) lies only 0.15 eV inside the conduction band).", "Counting from the valence-band top, the study from r²SCAN's energies, in the same gap, has no level in the gap.", "At a charge of 0, it has 4 Sb at 2.82 to 3.25 Å and 3 Nb at 2.83 Å, where Te had 3 Nb at 2.89 Å and 4 Sb at 2.93 to 3.26 Å.", "The remaining notes are on the crystal's structure and ground state.", "Without spin–orbit coupling, a narrow gap in r²SCAN of a compound of Sb, Te, Hg or Tl can be too wide as well as too narrow."]}, "run_times": {"this_property": ["Our DFT code, HSE06 single point with band energies (20 atoms, 32 k-points, bands at 4 k-points): 3.6 min on 16 vCPUs (AMD EPYC).", "Our DFT code, r²SCAN single point with band energies (20 atoms, 4×4×4 k-mesh, bands at 4 k-points): 28 s on 4 vCPUs (AMD EPYC).", "Our DFT code, r²SCAN DFPT Γ-point phonons, permittivity and Born charges with their ground state (20 atoms, 4×4×4 k-mesh, further k-points of its own for the field's response): 3.5 min on 16 vCPUs (AMD EPYC).", "pydefect, finite-size charge corrections, 14 runs: 2 to 4 s each on 4 vCPUs, summing to 41 s.", "Its runs, timed or not, include those on the perfect crystal, and the semilocal search for the defect's structures."]}}